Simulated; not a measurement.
{"formula": "KBa2AcO4", "space_group": "P2/m", "property": "spin–orbit splittings at the band edges", "method": {"name": "r²SCAN with spin–orbit coupling", "program": "dft", "known_error": "In our tests on 11 semiconductors with no atom heavier than tellurium, r²SCAN's split-off energies were typically 5% under the measured ones (in Carrier and Wei, arXiv:cond-mat/0403409), while its gaps are usually too narrow, and its spin splittings have had only one test against measurement (Sakano et al., arXiv:1205.3005)."}, "notes": ["The bands, and so the gap, were made self-consistent with spin–orbit coupling, with no atom moved.", "The crystal has an inversion, which with time reversal keeps every level twofold, so no band's spins are split.", "Coordinates of k are in the reciprocal axes of the conventional cell.", "The remaining notes are on the crystal's structure and ground state.", "The gap in r²SCAN is typically 20 to 30% too narrow, by our tests."], "structure": {"cell": {"a": 6.609, "b": 3.892, "c": 6.652, "beta": 108.37}, "sites": [["K", "1a", 0, 0, 0], ["Ba", "1f", 0, 0.5, 0.5], ["Ba", "1g", 0.5, 0, 0.5], ["Ac", "1e", 0.5, 0.5, 0], ["O", "2m", 0.2717, 0, 0.7665], ["O", "2n", 0.2805, 0.5, 0.2501]], "relaxed_in": "r²SCAN", "starting_structure": "a calculated one from the Alexandria database"}, "values": {"r²SCAN_gap_without_the_coupling_eV": 2.24, "r²SCAN_gap_with_the_coupling_eV": 2.17, "valence_top_at": "zone-boundary point k = (0.5, 0.5, −0.5)", "conduction_bottom_at": "Γ", "valence_spin_splitting_meV": 0, "valence_spin_splitting_coefficient_α_eV_Å": 0, "conduction_spin_splitting_meV": 0, "conduction_spin_splitting_coefficient_α_eV_Å": 0}, "ground_state": {"method": "r²SCAN", "program": "dft", "energy_above_hull_meV_per_atom": 61, "magnetic_order": "none"}, "notes_on_the_results": {"notes": ["Without the coupling, the valence edge at Γ has three levels within 241 meV. With it, the second pair of levels there lies 185 meV lower than the first, and the third 362 meV lower. The closest fit to one threefold level has a split-off energy of 210 meV. That doesn't count as a value, since the fit misses one of the levels by 24 meV.", "Without the coupling, the conduction edge isn't a threefold level that lies clear of the other bands, so it gets no split-off energy."]}, "run_times": {"this_property": ["r²SCAN+SOC single point with band energies (8 atoms, 54 k-points, with a search for the band edges over many further k-points): 2.1 min on 16 vCPUs (Intel Xeon)."]}}